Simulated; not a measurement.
{"formula": "ScZr2Ni4Si4", "space_group": "Immm", "property": "relaxed structure and formation energy", "method": {"name": "r²SCAN", "program": "dft", "known_error": "On alloys and other crystals with few anions or none in our tests, it missed measured formation enthalpies by 0.05 eV per atom and volumes by 1.5% on average. Its competing phases and elements may have used any of our builds. Put on one zero, their energies agreed within 0.13 meV per atom in nine of ten, but about one magnetic run in fifty ended in another state."}, "notes": ["A learned potential took the relaxation's first steps, and DFT finished it. No distortion of lower symmetry was looked for, except any that an order of spins or orbitals brings, so the crystal may be unstable against one.", "The hull is built from a list of measured and predicted phases of these elements, in the same method. Most of those were relaxed by a learned potential and then loosely by DFT, which in a few left the potential's cell as it was.", "In our tests the cohesive energies of 22 transition metals missed by 0.4 eV per atom on average, and a compound carries its elements' errors in proportion.", "The states at the Fermi level are averaged over about 0.1 eV.", "A label such as Si1 counts that element's sites, in the structure's order.", "Our list of phases has no other structure of this formula, so none was compared."], "structure": {"cell": {"a": 3.857, "b": 6.379, "c": 12.7}, "sites": [["Sc", "2a", 0, 0, 0], ["Zr", "4j", 0.5, 0, 0.3733], ["Ni", "8l", 0, 0.301, 0.3232], ["Si", "4h", 0, 0.193, 0.5], ["Si", "4i", 0, 0, 0.2146]], "relaxed_in": "r²SCAN", "before_relaxation": {"source": "a calculated one from the Open Quantum Materials Database", "space_group": "Immm", "cell": {"a": 3.871, "b": 6.407, "c": 12.77}, "sites": [["Sc", "2a", 0, 0, 0], ["Zr", "4j", 0.5, 0, 0.374], ["Ni", "8l", 0, 0.3013, 0.3241], ["Si", "4h", 0, 0.1929, 0.5], ["Si", "4i", 0, 0, 0.2145]]}}, "values": {"formation_energy_eV_per_atom": -0.887, "energy_above_hull_meV_per_atom": 11, "cohesive_energy_eV_per_atom": 5.68, "band_gap_eV": 0.0, "states_at_fermi_level_per_eV_per_atom": 0.57, "unenhanced_sommerfeld_coefficient_mJ_per_K2_per_mol_of_atoms": 1.33, "density_g_per_cm3": 6.11, "volume_Å3_per_atom": 14.2, "magnetic_order": "none", "dimensions_of_bonding": 3, "is_polar": false, "nearest_neighbours_Å": {"Ni–Si": 2.35, "Sc–Si": 2.73, "Zr–Si": 2.79}, "neighbours": {"Sc": "6 Si (2 at 2.73 and 4 at 2.75 Å), 8 Ni at 3.22 Å and 4 Zr at 3.57 Å", "Zr": "6 Si (2 at 2.79 and 4 at 2.80 Å), 6 Ni at 2.80 Å, 1 Zr at 3.22 Å and 2 Sc at 3.57 Å [2 more Si at 3.38 Å]", "Ni": "4 Si (1 at 2.35 and 3 at 2.36 Å), 3 Ni (1 at 2.54 and 2 at 2.76 Å), 3 Zr at 2.80 Å and 2 Sc at 3.22 Å", "Si1": "2 Ni at 2.35 Å, 1 Si at 2.46 Å, 2 Sc at 2.75 Å and 4 Zr at 2.80 Å", "Si2": "6 Ni at 2.36 Å, 1 Sc at 2.73 Å and 2 Zr at 2.79 Å"}, "shortest_distances_of_other_pairs_Å": {"Sc–Sc": 3.86}, "lowest_mixture_of_other_formulas": [{"formula": "Zr3Ni4Si4", "space_group": "Immm", "share_of_atoms": 0.5, "formation_energy_eV_per_atom": -0.913, "structure_is_from": "Alexandria"}, {"formula": "Sc2ZrNi4Si4", "space_group": "Immm", "share_of_atoms": 0.5, "formation_energy_eV_per_atom": -0.883, "structure_is_from": "OQMD"}], "energy_above_that_mixture_meV_per_atom": 11}, "notes_on_the_results": {"notes": ["The formation energy is relative to hcp Sc (ferromagnetic in r²SCAN, unlike the real metal; the moments lower that metal by about 40 meV per Sc atom), ω-Zr (lower in r²SCAN than its usual form), ferromagnetic fcc Ni and diamond Si.", "No lower state came from starting with parallel or opposed spins."]}, "run_times": {"relaxation_and_ground_state": ["The learned potential PET-OMat, first guess at the structure, which DFT may not use (11 atoms): 11 s on 4 vCPUs (AMD EPYC).", "r²SCAN single point, 8 runs (11 atoms): from 9 s (192 k-points, light settings) to 29 s (192 k-points, spin-polarised, light settings) on 4 vCPUs, summing to 2.8 min.", "r²SCAN single point, 4 runs: from 8 s (11 atoms, 648 k-points) to 20 s (22 atoms, 120 k-points, spin-polarised, light settings) on 16 vCPUs (AMD EPYC), summing to 51 s.", "r²SCAN relaxation (11 atoms, 240 k-points, 6 steps): 11 s on 16 vCPUs (AMD EPYC).", "r²SCAN single point with band energies (11 atoms, 288 k-points, bands at 233 k-points): 11 s on 16 vCPUs (AMD EPYC).", "Together these used 31 vCPU-minutes."]}}